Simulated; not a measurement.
{"formula": "NdCo4B", "space_group": "P6/mmm", "property": "plasma frequency and Fermi velocity", "method": {"name": "r²SCAN", "program": "Our DFT code and BoltzTraP2 26.3.1", "known_error": "In our tests on 28 metals, its plasma frequencies missed the measured ones by 13% in the median and were mostly too high, most of all in the magnets Fe and FeSn, at 1.7 and 2.6 times the measured."}, "notes": ["BoltzTraP2 interpolated the bands from 1560 irreducible k-points. The sums over the Fermi surface are at 300 K, without spin–orbit coupling. The plasma frequency is Drude's, unscreened. All electrons are taken to have one mean free path λ, which isn't calculated. Correlations that make electrons heavier are left out.", "These are the figures of the magnetic order that is given, and can change much with that order.", "The remaining notes are on the crystal's structure and ground state.", "Nd is calculated as trivalent, with its 4f electrons held in the core, so their moment and levels are left out. Its PAW file is pslibrary's, regenerated with an added f projector that was set by agreement with VASP.", "r²SCAN puts the magnetic metals Cr, Fe and Co too low in energy beside many of their compounds, so one that has been made can seem unstable, most of all where that element is among its competing phases.", "r²SCAN can give a metal moments that are too large, or that the real one lacks, and can choose the wrong order."], "caution": "The crystal's structure or ground state is in some doubt; see the notes after the results.", "structure": {"cell": {"a": 5.108, "c": 6.777}, "sites": [["Nd", "1a", 0, 0, 0], ["Nd", "1b", 0, 0, 0.5], ["Co", "2c", "1/3", "2/3", 0], ["Co", "6i", 0.5, 0, 0.2872], ["B", "2d", "1/3", "2/3", 0.5]], "relaxed_in": "r²SCAN", "starting_structure": "a measured one from the Crystallography Open Database"}, "values": {"plasma_frequency_eV": 3.1, "rms_fermi_velocity_1e5_m_per_s": 3.16, "resistivity_times_mean_free_path_1e-16_ohm_m2": 18.8, "lowest_plasma_frequency_eV": 2.69, "highest_plasma_frequency_eV": 3.78, "resistivity_times_mean_free_path_along_best_axis_1e-16_ohm_m2": 16.7, "resistivity_times_mean_free_path_along_worst_axis_1e-16_ohm_m2": 20.1, "spin_polarisation_of_current_percent": 38}, "ground_state": {"method": "r²SCAN", "program": "our DFT code", "energy_above_hull_meV_per_atom": 77, "magnetic_order_without_4f_moments": "ferromagnetic", "kind_of_order_is_decided_in_this_method": false}, "notes_on_the_results": {"notes": ["The plasma frequency is 2.69 eV in the ab plane and 3.78 along c, with a root mean square of 3.10.", "The resistivity times λ is 20.1 × 10⁻¹⁶ Ω m² in the ab plane and 16.7 along c, with a harmonic mean of 18.8.", "The mean plasma frequency is 2.57 eV for the majority spin and 1.73 eV for the minority spin, which add in squares. In these sums the two spins have 0.17 and 0.30 states per eV and atom, with root-mean-square velocities of 4.35 and 2.21 × 10⁵ m/s. With one relaxation time, the current's spin polarisation is 38%, in favour of the majority spin.", "The remaining notes are on the crystal's structure and ground state.", "The magnetic order is undecided, since no other order was obtained on this structure.", "A distortion to a lower symmetry strains the crystal by up to 1.4% and shifts atoms by up to 0.03 Å, which is averaged out in the structure that is given."]}, "run_times": {"this_property": ["Our DFT code, r²SCAN single point with band energies, 11 runs (12 atoms, 800 k-points, spin-polarised): from 35 s (bands at 90 k-points) to 51 s (bands at 390 k-points) on 16 vCPUs (AMD EPYC), summing to 8.4 min.", "BoltzTraP2, band interpolation and Boltzmann transport, 4 runs (12 atoms): from 7 s (19 bands, 90 irreducible k-points) to 28 s (20 bands, 1,560 irreducible k-points) on 4 vCPUs (Intel Xeon), summing to 52 s.", "Together these used 2.3 vCPU-hours."]}}